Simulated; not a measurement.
{"formula": "Na2PtSe3", "space_group": "C2/m", "property": "electric field gradients and quadrupole couplings", "method": {"name": "r²SCAN", "program": "dft", "known_error": "In our tests on 74 crystals, 83 quadrupole couplings of various elements lay typically 10% from the measured ones, and within 25% four times in five, though small ones can be far off."}, "notes": ["The gradients are for atoms at rest. Vzz is the tensor's principal value of largest size. A coupling is the size of eQVzz/h, for the isotope's tabulated quadrupole moment Q (Stone, IAEA, INDC(NDS)-0833, 2021). A site's number counts its element's sites in the structure's order.", "Spin–orbit coupling is left out, which can move the gradients at and beside Pt. In our tests it moved some heavy elements' by next to nothing, and Bi's in Bi₂Se₃ by over half."], "caution": "Some of these results are doubtful; see the notes after them.", "structure": {"cell": {"a": 6.722, "b": 11.66, "c": 7.162, "beta": 108.56}, "sites": [["Na", "2a", 0, 0, 0], ["Na", "2d", 0, 0.5, 0.5], ["Na", "4g", 0, 0.3441, 0], ["Pt", "4h", 0, 0.1672, 0.5], ["Se", "4i", 0.1996, 0, 0.7049], ["Se", "8j", 0.2451, 0.1863, 0.2947]], "relaxed_in": "r²SCAN", "starting_structure": "a calculated one from the Open Quantum Materials Database"}, "values": {"sites": {"Na1": {"Vzz_1e21_V_per_m2": -1.79, "asymmetry": 0.07, "Vzz_axis": "towards a neighbouring Se", "isotope": "23Na", "quadrupole_coupling_size_MHz": 4.51, "highest_NQR_line_MHz": 2.26}, "Na2": {"Vzz_1e21_V_per_m2": 0.37, "asymmetry": 0.0, "Vzz_axis": "at 64° to its shortest bond (to Se)", "isotope": "23Na", "quadrupole_coupling_size_MHz": 0.923, "highest_NQR_line_MHz": 0.462}, "Na3": {"Vzz_1e21_V_per_m2": -0.92, "asymmetry": 0.92, "Vzz_axis": "at 40° to its shortest bond (to Se)", "isotope": "23Na", "quadrupole_coupling_size_MHz": 2.3, "highest_NQR_line_MHz": 1.3}, "Pt": {"Vzz_1e21_V_per_m2": null}, "Se1": {"Vzz_1e21_V_per_m2": -35.8, "asymmetry": 0.3}, "Se2": {"Vzz_1e21_V_per_m2": -38.2, "asymmetry": 0.28}}}, "ground_state": {"method": "r²SCAN", "program": "dft", "energy_above_hull_meV_per_atom": 30, "magnetic_order": "none"}, "notes_on_the_results": {"notes": ["In 10²¹ V/m², Vzz comes out as +4.54 (asymmetry 0.08) at Pt. That isn't given as a value, since it's what is left of large parts that cancel, on which our codes have disagreed.", "Where the asymmetry is near 1, Vzz's sign and axis say little.", "The remaining notes are on the crystal's structure and ground state.", "At its size, the gap in r²SCAN is typically 20 to 40% too narrow, by our tests, and can be under half the real one."]}, "run_times": {"this_property": ["r²SCAN single point with electric field gradients (12 atoms, 160 k-points): 13 s on 4 vCPUs (AMD EPYC)."]}}